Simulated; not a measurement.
{"material": "amorphous SiO₂/largely crystalline HfO₂ with an oxide layer of V, at 10.9×10¹⁴ cations/cm²", "family": "thinner and thicker dipole layers between amorphous silica and largely crystalline hafnia", "design": {"dopant": "V", "codopant": null, "share": 50, "cations": 12}, "added_cations_1e14_per_cm2": {"V": 10.88}, "method": "Learned potentials made this structure. NEP89 quenched the two films, and PET-MAD relaxed them, and then, with every mass set to 25 u, melted the middle of the stack at 5000 K, held it at 3200 K for 4.5 ps, cooled it to 1400 K in 9 ps and then to 100 K, and relaxed it. r²SCAN at 500 eV (PAW, Γ point, dipole correction) then relaxed it for up to 12 steps, towards 0.12 eV/Å. Atoms tagged 0 stayed where the potentials put them, and those tagged 2 moved as one body. The undoped stacks' and crystalline oxides' values were calculated beforehand in the DFT code, with the same PAW files. A threshold shift is the vacuum step of a blank, which is the same stack with a layer of HfO₂, less this stack's. Each film's order is measured by the strongest Bragg peak of its outermost 12 cations, which is 1 in a perfect crystal. With only that many atoms, even a glass has a sizeable peak by chance. They are mostly atoms that are held during the melt, so either film can be less ordered nearer the layer. A cell counts only if a chain of bonds to oxygen joins the silica to the hafnia. By our own rule, a bond is within 1.25 times the sum of two covalent radii, or 3.1 Å for Ag, Cd, Hg, Tl, Pb, Bi and Po. This test wasn't applied to the blank's cells, or to those of the check against measurements. The blank's layer has as many cations as this one. What HSE06 adds to the blank is taken from a blank with eight.", "check_against_measurements": "At this dose the method failed its check. With La, Al and Y, mean shifts from the blank were 0.37 V off, where predicting no shift gives 0.29, though the three came out in the measured order. From the stack with no layer, which wasn't the check's zero, they were 0.20 V off. The measured values were interpolated or scaled from other doses, and the other elements and quantities are unchecked at this one. No measured shift was compared for V.", "limits": "There is no silicon channel, gate metal or fixed charge, and the layer was put at the interface by hand. The potentials have no explicit long-range electrostatics. PET-MAD's energies favour large dipoles more than r²SCAN's do, so it probably exaggerates differences between layers. The slab's free faces can set its gap. The melt's height is fixed by an assumed volume for each oxide, which the added thickness mostly repeats.", "zero_of_the_shifts": "The blank only adds HfO₂ to HfO₂, which should shift nothing, yet its vacuum step lies 0.41 ± 0.05 V from that of the stack with no layer, for an unknown cause. So the zero of these shifts is unsure by about that much, and those from the blank were mostly more negative than the measured ones.", "threshold_shift_of_all_cells_V": {"mean": -0.652, "standard_error": 0.079, "cells": 111, "mean_from_the_stack_with_no_layer": -0.259}, "left_out_of_the_mean_because": "the gap was under 0.2 eV", "r2SCAN": {"vacuum_step_hafnia_less_silica_eV": -2.228, "slab_gap_eV": 0.028, "highest_filled_state_shares": {"Si": 0.05, "O": 0.94, "Hf": 0.0, "V": 0.01}, "lowest_empty_state_shares": {"Si": 0.0, "O": 0.21, "Hf": 0.0, "V": 0.78}, "threshold_shift_V": 1.523, "largest_force_left_eV_per_angstrom": 0.11, "dopants": {"V": {"effective_coordination_number": 3.71, "oxygen_bond_angstrom": 1.705, "share_of_its_oxygens_on_Si": 0.2, "share_of_its_oxygens_on_Hf": 0.23}}, "strongest_Bragg_peak_of_the_outermost": {"Hf": 1.0, "Si": 0.51}, "fewest_bonds_to_cut_to_part_the_films": 4, "Si_O_Si_bridges": 44, "oxygens_on_one_Si": 8, "O_O_bonds": 0}, "structure_from_the_learned_potentials": {"cell_angstrom": [10.5, 10.5, 32.0], "elements": "Si Si O O Si O Si O O O O O Si O O O Si O O O O Si O O Si O O O O O Si O O O O O O Si O O Si O O O Si O O O O O O Si O Si O O O Si O Si Si O Si Si Si Si Si O Si O Si O O O O Hf O Hf O O Hf O O Hf Hf Hf O Hf Hf O Hf O O O O O O O O Hf Hf O O O Hf Hf O Hf O O O O O Hf O O Hf Hf O O O Hf O O O O O Hf O O O Hf Hf O O O O Hf Hf Hf O O O O O O O O O O O O O V V V V V V O O O O O O V O O O V O V O V O O O O O V V O O O O O", "tags": "111011001010100101001111001110011000111011100111001000000111101000000110222122221111121121111222212122212212221121122211112111211122212211212121111111111111111111111111111111111111111111", "positions_angstrom": [[7.907, 4.386, 12.771], [7.217, 1.68, 11.574], [9.618, 7.722, 10.099], [8.092, 8.083, 7.918], [0.023, 1.968, 8.939], [1.089, 5.399, 16.922], [3.524, 4.917, 7.944], [3.116, 3.634, 6.999], [1.564, 9.092, 9.927], [4.098, 6.416, 5.452], [4.115, 3.026, 11.431], [0.769, 2.7, 6.023], [0.372, 8.452, 10.807], [2.774, 8.664, 6.422], [2.64, 6.227, 7.585], [7.571, 1.783, 9.985], [5.498, 5.743, 6.084], [0.06, 2.451, 10.554], [1.29, 6.825, 5.496], [4.812, 10.078, 6.016], [3.982, 8.386, 10.487], [4.418, 4.422, 10.661], [7.026, 7.37, 14.742], [3.328, 0.452, 10.848], [6.309, 0.128, 6.21], [5.06, 5.32, 7.591], [5.426, 7.79, 12.62], [4.243, 5.837, 11.462], [3.341, 4.524, 9.473], [6.863, 2.955, 7.653], [2.055, 2.389, 6.979], [5.077, 1.85, 9.327], [1.098, 7.386, 11.852], [10.346, 6.828, 7.837], [1.585, 2.335, 8.537], [8.13, 5.674, 8.931], [6.374, 5.681, 16.718], [8.994, 9.969, 12.674], [5.764, 0.955, 11.697], [6.619, 6.899, 6.028], [7.345, 5.962, 15.443], [10.074, 0.476, 8.796], [7.703, 5.54, 11.65], [3.594, 10.123, 8.451], [2.75, 7.057, 6.191], [7.057, 3.096, 12.339], [6.199, 7.032, 10.175], [0.445, 7.918, 15.94], [6.418, 1.572, 5.451], [9.166, 7.465, 5.596], [9.708, 9.953, 14.145], [3.431, 10.082, 6.845], [10.021, 4.987, 6.086], [7.791, 7.989, 6.311], [2.642, 0.963, 6.481], [6.151, 4.342, 5.477], [6.517, 0.387, 7.795], [4.94, 7.295, 11.167], [8.65, 9.288, 16.541], [3.097, 9.627, 9.911], [4.512, 1.555, 10.822], [9.66, 3.036, 8.006], [7.036, 5.63, 10.154], [9.029, 7.041, 8.758], [10.364, 6.546, 6.226], [6.956, 3.012, 6.02], [6.589, 1.735, 8.681], [8.534, 3.008, 5.624], [9.867, 3.431, 6.431], [8.392, 0.905, 12.345], [6.511, 8.405, 13.612], [7.341, 9.453, 5.758], [6.028, 7.416, 26.543], [8.42, 9.165, 24.536], [3.22, 0.415, 26.49], [5.512, 3.768, 21.184], [5.699, 2.166, 24.732], [9.837, 0.412, 25.021], [6.027, 0.416, 26.543], [3.171, 9.167, 24.534], [5.479, 7.549, 20.993], [9.53, 0.444, 22.868], [2.081, 6.432, 20.579], [2.886, 2.186, 22.429], [0.284, 3.752, 21.093], [7.172, 9.165, 26.12], [8.674, 1.347, 17.982], [8.151, 2.134, 22.385], [4.586, 7.416, 25.016], [0.162, 7.107, 19.071], [2.906, 9.183, 22.436], [1.757, 7.406, 22.777], [5.137, 0.598, 18.985], [5.699, 5.665, 24.731], [3.17, 2.167, 24.534], [0.778, 0.412, 26.546], [3.17, 5.669, 24.534], [8.405, 2.64, 15.682], [8.468, 3.917, 26.495], [8.327, 5.635, 22.414], [1.924, 5.663, 26.121], [6.028, 3.917, 26.545], [0.448, 9.164, 24.733], [9.506, 2.161, 20.88], [7.173, 5.665, 26.121], [1.923, 2.163, 26.121], [0.468, 0.242, 16.442], [7.172, 2.165, 26.121], [0.778, 3.914, 26.549], [3.219, 3.916, 26.489], [6.728, 9.211, 20.78], [4.352, 7.486, 22.827], [8.42, 2.167, 24.537], [8.093, 9.14, 22.37], [1.174, 4.476, 19.29], [3.22, 7.416, 26.492], [9.836, 7.413, 25.021], [4.587, 3.917, 25.017], [4.586, 5.64, 21.062], [9.576, 3.834, 22.875], [7.061, 4.02, 22.484], [3.057, 5.765, 22.43], [0.448, 5.664, 24.734], [7.211, 5.5, 20.161], [7.931, 4.042, 17.967], [9.506, 7.444, 22.908], [0.447, 2.164, 24.736], [5.553, 0.41, 21.166], [4.297, 3.891, 22.9], [2.819, 7.198, 18.156], [0.78, 7.413, 26.546], [1.925, 9.162, 26.12], [9.836, 3.913, 25.022], [9.516, 9.173, 20.978], [8.469, 7.416, 26.496], [8.469, 0.414, 26.494], [4.31, 0.403, 22.841], [0.312, 7.572, 21.287], [4.587, 0.417, 25.018], [0.349, 0.398, 21.267], [5.698, 9.166, 24.73], [1.821, 4.128, 22.357], [8.42, 5.668, 24.536], [0.483, 0.449, 19.111], [10.336, 5.073, 10.408], [7.774, 8.915, 12.762], [7.41, 4.875, 14.244], [9.475, 3.962, 12.746], [4.238, 9.151, 20.883], [7.012, 0.386, 22.652], [0.679, 2.714, 17.51], [2.902, 6.474, 13.778], [2.966, 9.312, 14.427], [10.432, 1.223, 17.797], [6.634, 5.115, 18.616], [4.227, 9.302, 15.362], [7.712, 2.524, 17.092], [0.065, 6.244, 15.837], [10.012, 9.45, 15.756], [0.334, 5.849, 14.226], [5.502, 3.985, 19.003], [10.19, 9.607, 11.696], [6.748, 2.106, 20.857], [7.037, 7.24, 22.299], [5.953, 4.424, 10.085], [4.235, 6.589, 17.473], [1.782, 0.424, 22.757], [3.327, 2.453, 17.9], [1.715, 4.506, 12.239], [1.626, 6.108, 12.931], [3.639, 5.007, 17.22], [0.174, 3.933, 11.43], [2.346, 3.326, 15.558], [2.245, 3.674, 17.072], [3.99, 0.086, 16.57], [4.402, 7.697, 16.125], [5.719, 9.57, 14.459], [9.857, 5.65, 21.096], [1.502, 2.097, 20.938], [1.488, 6.153, 18.979], [4.617, 1.324, 17.623], [1.507, 9.211, 20.95], [4.25, 2.178, 20.978], [5.41, 6.778, 18.794], [6.003, 2.047, 16.828], [8.878, 6.033, 16.106]]}, "structure_after_r2SCAN": {"cell_angstrom": [10.5, 10.5, 32.0], "elements": "Si Si O O Si O Si O O O O O Si O O O Si O O O O Si O O Si O O O O O Si O O O O O O Si O O Si O O O Si O O O O O O Si O Si O O O Si O Si Si O Si Si Si Si Si O Si O Si O O O O Hf O Hf O O Hf O O Hf Hf Hf O Hf Hf O Hf O O O O O O O O Hf Hf O O O Hf Hf O Hf O O O O O Hf O O Hf Hf O O O Hf O O O O O Hf O O O Hf Hf O O O O Hf Hf Hf O O O O O O O O O O O O O V V V V V V O O O O O O V O O O V O V O V O O O O O V V O O O O O", "tags": "111011001010100101001111001110011000111011100111001000000111101000000110222122221111121121111222212122212212221121122211112111211122212211212121111111111111111111111111111111111111111111", "positions_angstrom": [[7.958, 4.464, 12.768], [7.258, 1.74, 11.57], [9.633, 7.763, 10.088], [8.092, 8.083, 7.918], [0.027, 2.002, 8.96], [1.252, 5.64, 16.788], [3.524, 4.917, 7.944], [3.116, 3.634, 6.999], [1.564, 9.162, 9.889], [4.098, 6.416, 5.452], [4.12, 3.044, 11.446], [0.769, 2.7, 6.023], [0.403, 8.486, 10.778], [2.774, 8.664, 6.422], [2.64, 6.227, 7.585], [7.581, 1.832, 9.975], [5.498, 5.743, 6.084], [0.08, 2.524, 10.566], [1.29, 6.825, 5.496], [4.812, 10.078, 6.016], [3.968, 8.409, 10.493], [4.408, 4.435, 10.664], [7.196, 7.577, 14.62], [3.36, 0.466, 10.866], [6.309, 0.128, 6.21], [5.06, 5.32, 7.591], [5.45, 7.784, 12.596], [4.204, 5.862, 11.451], [3.336, 4.528, 9.475], [6.863, 2.955, 7.653], [2.055, 2.389, 6.979], [5.084, 1.858, 9.337], [1.214, 7.412, 11.754], [10.346, 6.828, 7.837], [1.585, 2.335, 8.537], [8.13, 5.674, 8.931], [6.584, 6.015, 16.683], [9.011, 9.994, 12.617], [5.803, 1.022, 11.714], [6.619, 6.899, 6.028], [7.498, 6.186, 15.355], [10.059, 0.508, 8.882], [7.725, 5.581, 11.62], [3.594, 10.123, 8.451], [2.75, 7.057, 6.191], [7.128, 3.143, 12.373], [6.172, 7.034, 10.145], [0.553, 8.163, 15.845], [6.418, 1.572, 5.451], [9.166, 7.465, 5.596], [9.451, 9.965, 14.194], [3.431, 10.082, 6.845], [10.021, 4.987, 6.086], [7.791, 7.989, 6.311], [2.642, 0.963, 6.481], [6.151, 4.342, 5.477], [6.517, 0.387, 7.795], [4.927, 7.311, 11.146], [8.806, 9.467, 16.762], [3.103, 9.66, 9.911], [4.534, 1.578, 10.837], [9.66, 3.036, 8.006], [7.026, 5.645, 10.142], [9.029, 7.041, 8.758], [10.364, 6.546, 6.226], [6.956, 3.012, 6.02], [6.589, 1.735, 8.681], [8.534, 3.008, 5.624], [9.867, 3.431, 6.431], [8.456, 0.952, 12.294], [6.599, 8.498, 13.436], [7.341, 9.453, 5.758], [6.074, 7.83, 26.493], [8.466, 9.578, 24.485], [3.266, 0.829, 26.44], [5.524, 4.138, 21.123], [5.745, 2.579, 24.682], [9.883, 0.825, 24.971], [6.073, 0.83, 26.493], [3.217, 9.58, 24.483], [5.603, 7.931, 20.954], [9.593, 0.848, 22.805], [2.135, 6.771, 20.462], [2.933, 2.583, 22.374], [0.312, 4.154, 21.061], [7.218, 9.578, 26.07], [9.051, 1.87, 18.048], [8.207, 2.55, 22.328], [4.632, 7.829, 24.966], [0.169, 7.477, 18.996], [2.987, 9.574, 22.367], [1.828, 7.782, 22.672], [5.329, 1.022, 18.916], [5.745, 6.078, 24.681], [3.216, 2.58, 24.484], [0.824, 0.826, 26.496], [3.216, 6.082, 24.484], [8.856, 3.374, 15.885], [8.514, 4.33, 26.445], [8.388, 6.085, 22.391], [1.969, 6.076, 26.071], [6.073, 4.33, 26.494], [0.494, 9.578, 24.683], [9.554, 2.552, 20.83], [7.219, 6.078, 26.071], [1.969, 2.577, 26.071], [0.49, 0.514, 16.295], [7.218, 2.578, 26.071], [0.824, 4.327, 26.499], [3.264, 4.329, 26.439], [6.819, 9.612, 20.743], [4.416, 7.886, 22.771], [8.466, 2.58, 24.486], [8.179, 9.569, 22.32], [1.055, 4.842, 19.21], [3.266, 7.829, 26.442], [9.882, 7.827, 24.971], [4.633, 4.33, 24.967], [4.66, 6.043, 21.01], [9.617, 4.244, 22.831], [7.128, 4.49, 22.319], [3.123, 6.167, 22.374], [0.494, 6.077, 24.684], [7.286, 6.375, 20.03], [8.196, 4.606, 18.214], [9.592, 7.881, 22.845], [0.493, 2.577, 24.686], [5.623, 0.792, 21.111], [4.35, 4.283, 22.845], [2.767, 7.556, 18.017], [0.826, 7.827, 26.496], [1.97, 9.576, 26.07], [9.882, 4.326, 24.972], [9.592, 9.585, 20.9], [8.515, 7.829, 26.446], [8.515, 0.828, 26.444], [4.365, 0.81, 22.783], [0.373, 7.973, 21.195], [4.633, 0.83, 24.968], [0.429, 0.793, 21.195], [5.744, 9.58, 24.68], [1.88, 4.543, 22.292], [8.466, 6.081, 24.486], [0.797, 0.827, 19.006], [10.403, 5.136, 10.428], [7.801, 8.935, 12.466], [7.468, 5.033, 14.217], [9.532, 4.059, 12.758], [4.329, 9.536, 20.825], [7.072, 0.799, 22.602], [1.121, 2.99, 17.321], [3.015, 6.591, 13.762], [3.159, 9.798, 14.335], [10.754, 1.582, 17.678], [6.79, 5.68, 18.572], [4.467, 9.722, 15.204], [8.112, 3.125, 17.256], [0.219, 6.483, 15.703], [10.027, 9.648, 15.784], [0.434, 6.063, 14.094], [5.702, 4.522, 19.026], [10.305, 9.592, 11.791], [6.791, 2.509, 20.822], [7.099, 7.682, 22.337], [5.946, 4.436, 10.11], [4.24, 7.061, 17.389], [1.838, 0.815, 22.685], [3.725, 2.903, 17.654], [1.79, 4.534, 12.262], [1.793, 6.182, 12.846], [3.832, 5.441, 17.04], [0.236, 3.992, 11.448], [2.693, 3.731, 15.276], [2.564, 4.058, 16.792], [4.494, 0.568, 16.349], [4.52, 8.164, 16.055], [5.911, 9.768, 14.209], [9.898, 6.062, 21.064], [1.544, 2.514, 20.899], [1.467, 6.479, 18.904], [5.004, 1.771, 17.503], [1.588, 9.596, 20.884], [4.276, 2.56, 20.898], [5.39, 7.266, 18.676], [6.461, 2.552, 16.908], [9.039, 6.279, 15.984]]}, "notes_on_the_results": {"note": "This is one small cell. Its step scatters from cell to cell by 0.6 to 1.2 V, depending on the layer, so only the mean of many is a prediction. A state's shares are as the DFT code divides it among the atoms, and another division would give other shares. In 27 of the 111 cells in the mean, cutting 3 bonds or fewer would part the two films. The other 84 have a mean shift of −0.61 ± 0.08 V."}, "run_times": ["melt and quench of 2 cells with the learned potential PET-MAD, 64 runs (186 atoms): 2,496 to 8,073 s each on 4 vCPUs (AMD EPYC, Intel Xeon).", "r²SCAN relaxation, 127 runs (186 atoms): 136 to 1,476 s each on 16 vCPUs (AMD EPYC, Intel Xeon).", "HSE06 single point, 4 runs (186 atoms): 783 to 1,793 s each on 16 vCPUs (AMD EPYC, Intel Xeon)."]}